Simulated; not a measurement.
{"material": "amorphous Si₇₉P₂₁ oxide", "family": "silicate glasses and oxynitrides", "design": {"base": "Si", "second": "P", "second_percent": 21, "third": null, "third_percent": 0, "fourth": null, "fourth_percent": 0, "nitrogen": 0}, "nominal_atomic_percent": {"O": 67.79, "P": 6.76, "Si": 25.44}, "method": "One cell of this glass, which learned potentials quenched from the melt and DFT then relaxed. One cell's values scatter about the glass's. Springs kept the hot anions from pairing. So fast a quench leaves more disorder than a real glass has, and the composition may really crystallise or unmix. VASP then calculated the cells in r²SCAN+rVV10 at one k-point, without spin. A learned potential proposes how the ions follow a strain or a field, and directions in which it slides are pinned. That can leave one cell's modulus a fifth too high. The moduli are Voigt's averages, an upper bound. Neighbours are counted within 1.32 times the cation's usual distance to its three nearest anions, and their means are over the cations. The mean bond length averages each kind of bond's median. The formation energy is from the elements' crystals and molecules, with no correction. The electrons' responses are plain r²SCAN's. The spectrum is of independent electrons on a finer mesh, with the empty bands raised by HSE06's shift. Tauc's line is fitted where α is 30,000 to 200,000 per cm, and no gap is given where it ends well below the cells' lowest transitions. The index is at 633 nm, from ε∞ in a finite field, with that spectrum's dispersion.", "check_against_measurements": {"summary": "Against measurements on dense films and bulk glasses of oxides and oxynitrides, this method's mean error, and its root-mean-square error in a change, were: density 1% low and 5% (45 cases); Young's modulus 18% low and 21% (29 cases); index 1% high and 3% (34 cases); dielectric constant κ 3% low and 37% (76 cases); Tauc gap 13% low and 23% (31 cases, and 1 with no value). Over amorphous materials of all sorts, they were 1% high and 2% for 50 bond lengths, and 1% high and 13% for 53 coordination numbers. No formation energy or thermal conductivity was compared.", "properties": {"density": {"bar": "met", "least_change_taken_as_resolved": "12%"}, "Young's modulus": {"bar": "missed, with an error in a change of 21% (23% among films), against a bar of 11% and 64% for predicting no change", "least_change_taken_as_resolved": "26%"}, "refractive index": {"bar": "missed, with an error in a change of 4.1% among films, against a bar of 3.5% and 19% for predicting no change", "least_change_taken_as_resolved": "7%"}, "dielectric constant κ": {"bar": "missed, with an error in a change of 37% (45% among films), against a bar of 15% and 90% for predicting no change", "least_change_taken_as_resolved": "57%"}, "Tauc gap": {"bar": "missed, with an error in a change of 23%, against a bar of 9% and 39% for predicting no change", "least_change_taken_as_resolved": "26%"}, "mean bond length": {"bar": "missed, with an error in a change of 2.7% among films, against a bar of 2% and 22% for predicting no change", "least_change_taken_as_resolved": "4%"}, "mean coordination number": {"bar": "missed, with an error in a change of 13% (15% among films), against a bar of 10% and 69% for predicting no change", "least_change_taken_as_resolved": "17%"}}}, "atoms_in_the_cell": {"O": 70, "P": 8, "Si": 25}, "density_g_per_cm3": 2.233, "youngs_modulus_gpa": 67.196, "mean_coordination": 4.03, "mean_bond_length_angstrom": 1.604, "formation_energy_ev_per_atom": -2.786, "static_dielectric_constant": 3.878, "refractive_index": 1.464, "tauc_gap_ev": 8.094, "bulk_modulus_gpa": 34.606, "shear_modulus_gpa": 28.561, "electronic_dielectric_constant": 2.122, "hse06_gap_between_levels_at_gamma_ev": 6.362, "failures": [], "structure_from_the_learned_potential": {"cubic_cell_side_angstrom": 11.522, "positions_angstrom": {"O": [[6.522, 4.17, 1.684], [1.055, 10.685, 3.909], [0.829, 3.841, 4.675], [7.078, 9.122, 8.172], [9.559, 0.271, 4.542], [6.341, 1.371, 0.764], [8.023, 0.205, 9.467], [1.2, 9.042, 5.846], [5.588, 8.891, 3.591], [2.257, 2.099, 6.201], [1.318, 0.586, 10.758], [3.131, 10.184, 10.892], [7.602, 4.057, 3.995], [7.312, 2.381, 8.534], [5.386, 5.558, 6.229], [0.704, 5.643, 9.153], [6.01, 2.154, 3.205], [1.262, 4.633, 7.001], [6.321, 11.499, 7.488], [3.698, 7.145, 1.272], [10.559, 10.541, 6.684], [2.079, 3.615, 10.017], [9.423, 9.762, 9.41], [6.734, 4.235, 10.621], [5.298, 9.303, 6.181], [4.559, 9.76, 8.621], [1.896, 11.174, 1.544], [0.39, 6.969, 1.448], [10.765, 3.692, 8.315], [11.473, 8.42, 7.726], [2.24, 5.078, 1.628], [2.415, 6.026, 10.867], [7.006, 8.861, 1.413], [4.393, 4.856, 0.324], [8.025, 6.598, 4.439], [8.175, 9.146, 3.8], [1.405, 8.299, 3.471], [10.718, 5.969, 7.202], [9.905, 4.848, 4.871], [10.262, 7.638, 3.35], [0.797, 10.386, 8.785], [0.974, 1.445, 8.312], [7.779, 8.103, 10.536], [6.612, 11.105, 2.771], [5.202, 2.266, 10.04], [11.2, 4.688, 2.494], [10.454, 0.485, 9.711], [8.755, 0.898, 6.948], [11.361, 9.522, 1.857], [5.914, 3.064, 6.044], [3.026, 4.795, 5.315], [4.128, 7.173, 4.811], [5.039, 4.768, 3.716], [3.255, 9.609, 4.52], [0.994, 6.305, 5.074], [0.309, 4.824, 11.45], [3.72, 1.057, 0.319], [5.258, 8.599, 10.905], [6.454, 6.483, 0.475], [7.708, 4.848, 6.493], [10.988, 0.554, 2.314], [11.284, 1.467, 6.15], [5.876, 4.389, 8.255], [1.496, 11.235, 6.607], [9.092, 10.994, 0.117], [9.056, 7.461, 8.33], [8.433, 1.374, 2.37], [5.51, 11.193, 10.541], [10.279, 2.6, 3.671], [9.638, 8.026, 5.838]], "P": [[1.232, 1.239, 6.763], [1.504, 4.999, 5.477], [1.732, 9.416, 4.493], [3.271, 5.874, 0.711], [9.26, 11.118, 10.198], [6.216, 4.32, 6.73], [1.424, 4.867, 10.329], [11.509, 4.871, 7.927]], "Si": [[6.846, 1.099, 2.276], [4.585, 9.899, 10.241], [6.288, 3.274, 9.397], [6.057, 4.948, 0.38], [10.032, 0.41, 6.09], [6.594, 8.037, 0.096], [0.045, 8.082, 2.543], [6.227, 3.759, 3.218], [10.255, 7.536, 7.251], [8.317, 5.092, 4.971], [5.2, 1.118, 11.186], [6.883, 9.52, 2.874], [4.62, 8.717, 4.835], [0.622, 5.38, 1.431], [4.391, 5.59, 4.945], [7.58, 0.867, 8.039], [0.482, 9.921, 7.209], [2.525, 11.51, 0.098], [0.535, 10.903, 2.331], [8.288, 8.617, 9.117], [0.532, 0.32, 9.392], [10.912, 4.011, 3.931], [9.779, 1.162, 3.207], [9.022, 7.885, 4.364], [5.809, 9.946, 7.594]]}}, "structure_relaxed_by_dft": {"cubic_cell_side_angstrom": 11.545, "positions_angstrom": {"O": [[6.547, 4.201, 1.709], [1.062, 10.694, 3.91], [0.833, 3.87, 4.7], [7.092, 9.147, 8.178], [9.573, 0.279, 4.539], [6.35, 1.378, 0.766], [8.051, 0.209, 9.476], [1.185, 9.07, 5.85], [5.588, 8.938, 3.601], [2.222, 2.113, 6.196], [1.32, 0.584, 10.763], [3.136, 10.211, 10.904], [7.615, 4.049, 4.023], [7.333, 2.385, 8.565], [5.387, 5.548, 6.263], [0.708, 5.63, 9.186], [6.028, 2.155, 3.208], [1.267, 4.668, 7.019], [6.33, 11.525, 7.507], [3.699, 7.162, 1.252], [10.558, 10.562, 6.68], [2.069, 3.596, 10.026], [9.436, 9.788, 9.414], [6.752, 4.235, 10.664], [5.306, 9.325, 6.194], [4.572, 9.783, 8.641], [1.893, 11.192, 1.533], [0.397, 6.978, 1.453], [10.802, 3.695, 8.308], [11.483, 8.444, 7.731], [2.257, 5.095, 1.635], [2.441, 5.997, 10.884], [7.017, 8.872, 1.424], [4.414, 4.867, 0.351], [8.044, 6.594, 4.437], [8.179, 9.151, 3.818], [1.391, 8.304, 3.486], [10.746, 5.984, 7.245], [9.925, 4.844, 4.897], [10.276, 7.649, 3.355], [0.812, 10.411, 8.776], [0.974, 1.444, 8.309], [7.788, 8.144, 10.556], [6.651, 11.128, 2.766], [5.219, 2.274, 10.062], [11.241, 4.698, 2.515], [10.48, 0.471, 9.695], [8.757, 0.907, 6.951], [11.381, 9.54, 1.866], [5.951, 3.066, 6.097], [3.02, 4.832, 5.332], [4.165, 7.183, 4.828], [5.055, 4.762, 3.75], [3.244, 9.598, 4.539], [0.985, 6.333, 5.1], [0.333, 4.821, 11.485], [3.724, 1.056, 0.309], [5.266, 8.626, 10.935], [6.47, 6.503, 0.462], [7.721, 4.872, 6.512], [11.013, 0.551, 2.322], [11.283, 1.477, 6.165], [5.922, 4.408, 8.29], [1.465, 11.273, 6.589], [9.137, 11.03, 0.093], [9.066, 7.478, 8.348], [8.456, 1.39, 2.366], [5.522, 11.219, 10.562], [10.313, 2.604, 3.678], [9.647, 8.019, 5.849]], "P": [[1.208, 1.247, 6.762], [1.502, 5.029, 5.495], [1.724, 9.422, 4.497], [3.287, 5.882, 0.712], [9.286, 11.144, 10.196], [6.241, 4.332, 6.763], [1.435, 4.851, 10.357], [11.541, 4.883, 7.947]], "Si": [[6.869, 1.104, 2.275], [4.594, 9.923, 10.262], [6.313, 3.281, 9.431], [6.08, 4.964, 0.396], [10.031, 0.415, 6.092], [6.604, 8.062, 0.098], [0.035, 8.093, 2.544], [6.243, 3.759, 3.234], [10.269, 7.548, 7.268], [8.335, 5.092, 4.986], [5.211, 1.122, 11.208], [6.896, 9.54, 2.881], [4.629, 8.737, 4.847], [0.634, 5.389, 1.445], [4.403, 5.597, 4.968], [7.59, 0.872, 8.052], [0.466, 9.947, 7.204], [2.527, 11.534, 0.089], [0.537, 10.922, 2.331], [8.298, 8.64, 9.129], [0.54, 0.319, 9.394], [10.938, 4.017, 3.95], [9.802, 1.172, 3.203], [9.034, 7.889, 4.37], [5.816, 9.971, 7.606]]}}, "run_times": ["melt and quench on the learned potential PET-MAD-S 1.6, 6 runs (96 to 103 atoms): 3,487 to 7,822 s each on 4 vCPUs (AMD EPYC, Intel Xeon).", "r²SCAN+rVV10 relaxation in VASP, 6 runs (96 to 103 atoms): 222 to 400 s each on 16 vCPUs (AMD EPYC, Intel Xeon).", "r²SCAN response to a field in VASP, 4 runs (96 to 103 atoms): 679 to 1,513 s each on 16 vCPUs (AMD EPYC, Intel Xeon).", "r²SCAN+rVV10 force constants in VASP, 4 runs (96 to 103 atoms): 405 to 556 s each on 16 vCPUs (AMD EPYC, Intel Xeon).", "r²SCAN+rVV10 elastic constants in VASP, 6 runs (96 to 103 atoms): 560 to 1,078 s each on 16 vCPUs (AMD EPYC, Intel Xeon).", "HSE06 levels in VASP, 4 runs (96 to 103 atoms): 90 to 153 s each on 16 vCPUs (AMD EPYC).", "r²SCAN optical spectrum in VASP, 4 runs (96 to 103 atoms): 426 to 744 s each on 16 vCPUs (AMD EPYC, Intel Xeon).", "r²SCAN response to a field in VASP (again, by damped steps, as the Born charges had missed their sum rule), 2 runs (99 to 103 atoms): 1,338 to 1,549 s each on 16 vCPUs (AMD EPYC, Intel Xeon)."]}